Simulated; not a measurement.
{"formula": "AgCuPO4", "space_group": "I-4", "property": "lattice thermal conductivity", "of": {"temperature_K": 600}, "method": {"name": "the phonons' Boltzmann equation with three-phonon, four-phonon and isotope scattering but none by spins, and wave-like tunnelling between branches, on forces from r²SCAN", "program": "The DFT code, phono3py 4.13 and FourPhonon 1.3, with our own scripts for the force constants", "known_error": "In our tests near 300 K, some in PBEsol, crystals that were too anharmonic for this method or had imaginary modes came out at 0.3 to 4 times the measured value."}, "notes": ["The crystal is taken as perfectly ordered, and any mixing of its elements on one kind of site, as in a solid solution, would usually lower the conductivity, and greatly if their masses differ widely.", "Wavevectors q are in the reciprocal axes of the conventional cell.", "The remaining notes are on the crystal's structure and ground state.", "r²SCAN binds monovalent Cu in oxides too weakly against divalent Cu and the metal, by about 0.1 eV for each Cu atom in our test against measurement. So it makes Cu₂O unstable against CuO and Cu, though the real one is stable.", "r²SCAN can choose the wrong magnetic order, or give one to a crystal that really has none."], "caution": "Some of these results are doubtful; see the notes after them.", "structure": {"cell": {"a": 5.528, "c": 5.864}, "sites": [["Ag", "2a", 0, 0, 0], ["Cu", "2b", 0, 0, 0.5], ["P", "2c", 0, 0.5, 0.25], ["O", "8g", 0.1309, 0.3091, 0.3984]], "relaxed_in": "r²SCAN", "starting_structure": "a calculated one from the Alexandria database"}, "values": {"conductivity_W_per_m_K": null}, "ground_state": {"method": "r²SCAN", "program": "dft", "energy_above_hull_meV_per_atom": 31, "magnetic_order": "antiferromagnetic"}, "notes_on_the_results": {"notes": ["The conductivity isn't settled, since at 600 K the calculated widths of its phonons are on average 8.6% of their frequencies, and we trust this perturbation theory only up to 8%. Without four-phonon scattering, whose calculated rates are unsure once they are so high, the mean width would be 5.3%. The fitted force constants give no imaginary phonon.", "The solution itself came to 1.18 W/(m K), as a mean over directions. That and the figures below may be far off, and count as no values. In our tests, crystals that were too anharmonic mostly came out at 0.4 to 0.9 times their measured conductivities, but CuI at 4 times. The force constants were fitted to the forces in 50 randomly displaced supercells, with Born charges found by perturbation theory with PBEsol+U, on the crystal as relaxed in that, with a U of 7 eV on Cu.", "By direction, the solution came to 1.43 W/(m K) in the plane of a and b, and 0.68 along c.", "The forces are those of the antiferromagnetic state that was calculated, at 0 K. Its spins then have less symmetry than the crystal, so the fit averages the force constants over their domains, and misses the harmonic forces by 1.0%. Heat that the spins carry is left out, and so is their scattering of phonons. That scattering would lower the lattice's part, above all where the spins are disordered. In our test at 300 K, MnF₂, MnO and MnTe, and NiO and Fe₂O₃ with a U, came out at 0.7 to 1.4 times their measured conductivities, but Cr₂O₃ at 3.4 times.", "The heat capacity is 2.89 MJ/(m³ K). In displacements as large as classical thermal motion's, the cubic forces are 21% of the harmonic ones. The strongest bonds set that figure, which says little of a loosely held atom. Over all the modes, most of which carry little heat, the phonons' widths are on average 8.6% of their frequencies, and would be 5.3% without four-phonon scattering. Four-phonon collisions make 30% of the scattering of those that carry the heat.", "Half of the heat is carried by phonons below 46 cm⁻¹, and nine tenths below 195, in a spectrum that reaches 1033 and whose widest gap runs from 599 to 924. Half is carried by free paths of over 6.8 nm, in modes that hold 0.57% of the heat capacity. Half is carried by phonons that are faster than 2.1 km/s, and half by those that live longer than 2.3 ps. These medians follow whichever modes still carry the heat, so more scattering can raise them. Those figures are of the mean over directions. In the worst one, half of the heat is carried by modes that hold 0.10% of the heat capacity, and the carriers' velocities have a median component that way of 1.5 km/s, and their lifetimes a median of 7.6 ps. In the best, those are 0.53%, 1.7 km/s and 2.0 ps.", "By frequency, in steps of 50 cm⁻¹ from zero, the shares of the heat are 53, 23, 8, 7, 1, 3 and 3%, with 3% above 350. By branch, counted from the lowest at each wavevector, the first 6 carry 24, 30, 19, 3, 4 and 3%, and the other 15 together 17%.", "These are the 8 modes with the largest shares of the heat on this mesh of 1,458 wavevectors, each with its number of equivalent wavevectors, its frequency, speed and lifetime, and their joint share: branch 1 at q = (1/9, 0, 0), ×4, 14 cm⁻¹, 2.1 km/s, 44 ps, 5.9%; branch 2 at q = (1/9, 0, 0), ×4, 18 cm⁻¹, 2.7 km/s, 24 ps, 5.3%; branch 2 at q = (1/9, 0, 1/9), ×8, 24 cm⁻¹, 2.5 km/s, 15 ps, 4.8%; branch 3 at q = (1/9, 0, 1/9), ×8, 46 cm⁻¹, 5.3 km/s, 2.6 ps, 3.8%; branch 1 at q = (0, 0, 1/9), ×2, 14 cm⁻¹, 2.2 km/s, 51 ps, 3.4%; branch 2 at q = (0, 0, 1/9), ×2, 14 cm⁻¹, 2.2 km/s, 51 ps, 3.4%; branch 3 at q = (1/9, 0, 0), ×4, 41 cm⁻¹, 5.9 km/s, 2.4 ps, 2.6%; branch 3 at q = (1/9, 1/9, 1/9), ×8, 60 cm⁻¹, 5.1 km/s, 2.0 ps, 2.4%. The modes nearest Γ also stand for the longer waves that the mesh misses, so their shares, and those of the lowest frequencies, depend on the mesh. The four-phonon rates are sampled at random, so the lifetime and share of a mode that is scattered mostly that way can be far off.", "It would be 36% higher without four-phonon scattering, the same with one isotope of each element, and the same by relaxation times, which treat every collision as resisting the flow. Tunnelling between modes gives 34% of it, or 0.40 W/(m K), which is left out of the shares of the heat above. Our own correction for the longest sound waves, which phono3py's mesh samples poorly, gives 10% of the conductivity. In grains of 100 nm, whose walls scatter every phonon, it is 1.05 W/(m K), or 89% as much. That includes 0.40 W/(m K) of tunnelling, which was calculated again with the walls' scattering added to the modes' widths. Of the heat in those grains, tunnelling aside, half is carried below 56 cm⁻¹ and nine tenths below 249, and the lowest three branches carry 68%. With tunnelling, the conductivity within such a grain is 1.30 W/(m K) along a, 1.30 along b and 0.55 along c. Tunnelling isn't calculated again for the mean values without four-phonon scattering and with one isotope of each element, but is held at 0.40 W/(m K).", "By the fitted force constants, the lowest optical mode at Γ is 87 cm⁻¹, moving the atoms mostly along c, with 58% of its kinetic energy on Ag, 27% on Cu and 10% on O; and the lowest mode of the waves that double the cell, at q = (1/2, 0, 1/2), is 53 cm⁻¹, with 57% of its kinetic energy on Ag, 22% on O and 11% on Cu. A mode can be low because its atoms are heavy, so these shares needn't show which atom is held most loosely.", "At 600 K its phonons are strongly damped. Heat then also shifts their frequencies, which is left out, and can change the value by a third or more.", "A separate calculation of its harmonic spectrum, by frozen waves, found no imaginary mode at its own wavevectors.", "The remaining notes are on the crystal's structure and ground state.", "Another structure of this formula, a measured one (COD 4332531) in space group P2_1/c, lies 28 meV per atom below the crystal.", "Without a U, the gap in r²SCAN of a compound with moments on an open d shell can be several times too narrow."]}, "run_times": {"this_property": ["Drawing of randomly displaced supercells: 2 s on 4 vCPUs (Intel Xeon).", "r²SCAN single point, 54 runs (spin-polarised): from 18 s (84 atoms, 6 k-points) to 3.9 min (140 atoms, 12 k-points) on 16 vCPUs, summing to 72 min.", "PBEsol+U single point, 2 runs (28 atoms, 3×3×3 k-mesh, spin-polarised): 28 to 31 s each on 4 vCPUs (Intel Xeon).", "PBEsol+U single point, 2 runs (28 atoms, spin-polarised): 28 s (128 k-points) and 41 s (5×5×5 k-mesh) on 16 vCPUs (Intel Xeon).", "PBEsol+U search for the lowest filling of the orbitals (28 atoms, 2×2×2 k-mesh, spin-polarised, light settings): 20 s on 4 vCPUs (Intel Xeon).", "PBEsol+U relaxation (28 atoms, 4×4×4 k-mesh, spin-polarised, 7 steps): 21 s on 16 vCPUs (AMD EPYC).", "PBEsol+U single point with band energies, 2 runs (28 atoms, 5×5×5 k-mesh, spin-polarised): 23 s (bands at 23 k-points) and 29 s (bands at 63 k-points) on 16 vCPUs (AMD EPYC).", "PBEsol+U DFPT permittivity and Born charges with their ground state (28 atoms, 5×5×5 k-mesh, further k-points of its own for the field's response, spin-polarised): 5.3 min on 16 vCPUs (Intel Xeon).", "phono3py and FourPhonon, phonon Boltzmann transport with three-phonon scattering and randomly sampled four-phonon processes, after a fit of force constants to given forces (7 atoms, 1,458 three-phonon q-points): 3.6 min on 16 vCPUs (Intel Xeon).", "Together these used 22 vCPU-hours."]}}